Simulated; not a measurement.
{"formula": "C13H17NO3", "space_group": "P-1", "property": "refractive index and optical absorption", "method": {"name": "r²SCAN+rVV10 by independent particles, moved to HSE06's gap, without excitons, local fields, phonons or spin–orbit coupling", "program": "dft", "known_error": "In our tests on three crystals of molecules or rare-gas atoms the refractive index was 6 to 9% too high, partly because their relaxed cells are denser than the measured ones."}, "notes": ["Local fields, which are strong in a molecule or a molecular ion, would lower the index most along its bonds, and can halve the birefringence, though they hardly changed a carbonate's.", "The onsets rest on HSE06's gap, which is too narrow in such crystals, and leave out excitons, which lower a real edge and so take back much of that error, or reverse it. In our two tests, that gap lay 0.3 and 0.4 eV above the measured edge of absorption.", "Coordinates of k are in the reciprocal axes of the conventional cell.", "The remaining notes are on the crystal's structure and ground state.", "In a crystal of molecules, the gap in r²SCAN+rVV10 was typically 35 to 45% narrower than by G₀W₀ in our tests."], "structure": {"cell": {"a": 5.668, "b": 9.519, "c": 11.425, "alpha": 103.23, "beta": 92.74, "gamma": 104.67}, "sites": [["C", "2i", 0.0269, 0.3483, 0.0474], ["C", "2i", 0.1466, 0.9027, 0.7706], ["C", "2i", 0.1598, 0.846, 0.6481], ["C", "2i", 0.2047, 0.7536, 0.0236], ["C", "2i", 0.2067, 0.8537, 0.1276], ["C", "2i", 0.2326, 0.2786, 0.6499], ["C", "2i", 0.2886, 0.5118, 0.6045], ["C", "2i", 0.3512, 0.0001, 0.8447], ["C", "2i", 0.3823, 0.8848, 0.6008], ["C", "2i", 0.4153, 0.3454, 0.762], ["C", "2i", 0.411, 0.0201, 0.3247], ["C", "2i", 0.4239, 0.9586, 0.202], ["C", "2i", 0.4751, 0.5891, 0.7144], ["H", "2i", 0.0246, 0.1297, 0.1912], ["H", "2i", -0.0012, 0.7706, 0.5903], ["H", "2i", 0.031, 0.8557, 0.1611], ["H", "2i", 0.0464, 0.2798, 0.673], ["H", "2i", 0.1039, 0.5152, 0.628], ["H", "2i", 0.2337, 0.1629, 0.6104], ["H", "2i", 0.237, 0.9916, 0.3614], ["H", "2i", 0.252, 0.5164, 0.8381], ["H", "2i", 0.3325, 0.5671, 0.5316], ["H", "2i", 0.337, 0.0445, 0.9395], ["H", "2i", 0.3385, 0.4082, 0.3075], ["H", "2i", 0.3752, 0.7425, 0.9881], ["H", "2i", 0.3633, 0.2891, 0.8336], ["H", "2i", 0.3961, 0.8394, 0.506], ["H", "2i", 0.3996, 0.6589, 0.2577], ["H", "2i", 0.4383, 0.4421, 0.1164], ["H", "2i", 0.4645, 0.7033, 0.7517], ["O", "2i", 0.01, 0.446, 0.1401], ["O", "2i", 0.2292, 0.331, 0.0134], ["O", "2i", 0.2935, 0.3597, 0.5601], ["N", "2i", 0.4229, 0.505, 0.8089]], "relaxed_in": "r²SCAN+rVV10", "starting_structure": "a measured one from the Crystallography Open Database"}, "values": {"refractive_index_at_long_wavelengths": 1.73, "electronic_permittivity": 3.01, "refractive_index_at_589_nm": 1.79, "refractive_index_at_589_nm_by_polarisation": {"at 25° from b": 1.56, "at 30° from a": 1.78, "at 51° from c": 2.0}, "birefringence_at_long_wavelengths": 0.363, "birefringence_at_589_nm": 0.444, "abbe_number": 18, "onset_of_direct_absorption_at_1_per_μm_eV": 4.01, "onset_above_band_gap_eV": 0.16, "onset_of_direct_absorption_at_10_per_μm_eV": 4.03, "direct_absorption_at_589_nm_per_μm": 0, "efficiency_of_an_ideal_solar_cell_0.5_μm_thick_by_direct_absorption_percent": 0.0}, "ground_state": {"method": "r²SCAN+rVV10", "program": "dft", "energy_above_hull_meV_per_atom": 164, "magnetic_order": "none"}, "notes_on_the_results": {"notes": ["Every transition is moved up by 0.77 eV, which makes the least direct gap 4.01 eV, as in HSE06. The band gap in HSE06 is 3.85 eV, and without phonons nothing is absorbed between the two.", "The transition across r²SCAN+rVV10's least direct gap, at a point near k = (0.06, −0.31, 0), is weak: its Kane energy 2|p|²/m is 0.29 eV, as a mean over polarisations. The first transition at that point whose mean Kane energy is 1 eV or more lies 0.41 eV higher. But absorption is strong just above that gap, so the transition across the least direct gap doesn't describe the edge.", "Some polarisation reaches 1 per μm at 4.01 eV, and at 4.72 eV all of them do, a spread of 0.71 eV. The first polarisation lies at 58° from c and the last at 39° from b, 81° apart.", "Up to 11 eV, the mean ε₂, smoothed by 0.1 eV, has peaks of 4.5 at 4.4 eV, 1.5 at 5.2 eV, 1.7 at 6.1 eV and 1.8 at 7.1 eV.", "The remaining notes are on the crystal's structure and ground state.", "Its volume ends 6% smaller than in the measured structure from which it began. The calculation leaves out thermal and zero-point expansion."]}, "run_times": {"this_property": ["HSE06 single point with band energies (68 atoms, 12 k-points, bands at 5 k-points): 42 s on 32 vCPUs (Intel Xeon).", "r²SCAN+rVV10 single point with independent-particle optics (68 atoms, 36 k-points, 18-point k-mesh for the optics, 242 bands, k·p interpolation between the k-points): 26 s on 16 vCPUs (AMD EPYC).", "r²SCAN+rVV10 single point with independent-particle optics (68 atoms, 36 k-points, 1 k-point for the optics, 91 empty bands): 60 s on 16 vCPUs (Intel Xeon).", "Together these used 45 vCPU-minutes."]}}